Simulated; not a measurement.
{"what": "Modifying a surface, as before an etch: added O, on bare diamond(100), with symmetric dimers (2×1)", "coverage": "16 O atoms in the cell, which is 15.8 per nm², or 1 for each (1×1) cell of the unreconstructed face", "series": "The coverage changes, through 1, 4, 8, 16 and 24 in the cell.", "method": "Plane-wave PAW DFT in our DFT code, with a smooth cutoff centred on 570 eV, a Γ-centred 3×3 mesh, a dipole correction, and Gaussian smearing of 0.02 eV, extrapolated to zero. Slabs and gases were relaxed in r²SCAN+rVV10. RPBE, rev-vdW-DF2 and HSE06 are single points on the r²SCAN+rVV10 structures and lattice, and of those only rev-vdW-DF2 has dispersion. The cell keeps the untreated lattice, so a modified layer can be strained. Energies have no zero-point, thermal or spin–orbit terms, and none is a barrier. Each slab's energy had a search for lower electronic states, spin-polarised ones included (a lighter one in HSE06). Each gas is the lowest of a few shapes, in each functional's own lowest spin, which needn't be the measured ground state.", "starting_surface": "C₁₂₈H₁₆, over 101.2 Å². The slab was cut from the bulk crystal, with 8 atomic layers and a back of H-ended dimers. The lowest 3 layers and their H are held. In r²SCAN+rVV10 this slab is slightly lower with weak magnetic moments, which may be an artefact of the functional.", "search": "Basin hopping with short anneals, on the learned potentials PET-MAD-XS and PET-MAD-S (1.6), which have no spin, tried 22,532 structures, with the added atoms on the surface, in its bonds and beneath it. From the lowest, 200 more were tried on another learned potential. The lowest structures at a neighbouring coverage (after a further search) were also tried here, first on a learned potential. The surface's own atoms could move, but none was added or lost. A structure didn't count if a molecule had come off, if two like added atoms had bonded, if one lay among the held atoms, or if it stood over 6 Å above the starting top. DFT calculated 12 of them and relaxed 1, with PET-MAD-S choosing the optimiser's steps. The lowest in this cell needn't be the real surface's form, nor one that it can reach.", "known_errors": "This kind's check against measurements passed for structures, and missed for energies and levels. In r²SCAN+rVV10, 25 bond lengths of adatoms on metals, Si and Ge were off by a mean 1.3% (0.03 Å), and the commonest site was right in all 30 layers, though for I on Ni(100) the lowest structure was a rebuilt one, and not the measured overlayer. It overbound H, O, Cl and I on metals by a mean 12% of the bond to the free atom (0.41 eV in 14 cases, against a mark of 8%), and by 28% in the four with a halogen. On those 14, rev-vdW-DF2 erred by 12% and RPBE by 5%. They take the lowest calculated coverage, which can be below the measured one. In r²SCAN+rVV10, eight changes of a work function, ionisation energy or electron affinity were off by a mean 38% (0.51 eV, against a mark of 25%), and 11 of 12 measured signs were right. The largest error was 87% (2.6 eV), for O on diamond, where the search found a rebuilt layer that the real surface needn't have. No binding energy was checked on a semiconductor. Against nine measured enthalpies of reactions among main-group gases, the bare electronic energies were off by a mean 2% (0.16 eV) in r²SCAN+rVV10, 8% in RPBE, 5% in rev-vdW-DF2 and 2% in HSE06. Against four of tungsten's fluorides, which also lack spin–orbit coupling, r²SCAN+rVV10 overbound by a mean 7% (0.9 eV). Removal energies haven't been checked against measurements, and aren't etch rates. They can jump by several eV between coverages, with how well the hole heals. Of about 1,600 whose remaining atoms another calculation also reached, a fifth were over 10% lower with the rest in its lowest known form. RPBE's removal energies can be far below the others'. In one test each on Si, TiN and HfO₂, relaxing the slabs in RPBE at its own volume raised them by 1, 5 and 19% (up to 0.65 eV), which closed under a fifth of that difference. A second search, twice as hard and from another seed, ended over 0.05 eV a cell above or below the first in 3 of 78 plain overlayers, and in 33 of 76 rebuilt layers. Those 33 differed by a median 3% of the mean reaction energy (0.04 eV), and four by over 10%. On the same structures and one k-point, VASP differed from our DFT code by a mean 0.7% in both 173 reaction energies (0.01 eV) and 100 removal energies (0.03 eV). Lower structures can still have been missed. A rebuilt layer's shift of levels depends on the structure that its search ended in, which all the methods share. In 76 such layers a second search moved it by a mean 22% (0.24 eV) in r²SCAN+rVV10, and by up to 2 eV, with a change of sign. It moved 78 plain overlayers' shifts by a mean 4%, and seven of those by 0.05 to 0.5 eV.", "lowest_structure_in_r²SCAN+rVV10": "Back bonds broken in the cell: 16. Added atoms that lie beneath a neighbour: 0. Atoms other than H, N, O, S and halogens that lie over 1.2 Å from the starting places that they best match: 4 C (up to 3.3 Å). New bonds among the surface's own atoms: 8 C–C.", "reaction_energies_eV (negative is downhill)": [{"reaction": "1/2 O₂(g) → O(surface)", "mean_from_the_starting_surface": {"r²SCAN+rVV10": -3.01, "RPBE": -2.53, "rev-vdW-DF2": -2.93, "HSE06": -2.86}, "methods_on_its_sign": "they agree", "mean_from_8_to_16_in_the_cell": {"r²SCAN+rVV10": -3.14, "RPBE": -2.52, "rev-vdW-DF2": -3.02, "HSE06": -2.91}}, {"reaction": "O(g) → O(surface)", "mean_from_the_starting_surface": {"r²SCAN+rVV10": -5.85, "RPBE": -5.42, "rev-vdW-DF2": -6.01, "HSE06": -5.57}, "methods_on_its_sign": "they agree"}, {"reaction": "H₂O(g) → O(surface) + H₂(g)", "mean_from_the_starting_surface": {"r²SCAN+rVV10": -0.53, "RPBE": -0.17, "rev-vdW-DF2": -0.5, "HSE06": -0.24}, "methods_on_its_sign": "they agree"}], "taking_off_an_atom": {"about": "The energy to take one atom of the surface into the gas, alone or with ligands from within 5 Å. PET-MAD-S ranked up to 12 unlike atoms that have enough within that reach, mostly with only their own and the nearest others, and DFT relaxed what the easiest of those left behind. That had no further search, so each value is an upper bound on its reaction's energy in this cell. A lone atom was taken from a modified site. Bonds and moves are net changes, since a like atom can drop into the hole. Only these products were tried.", "from_this_surface": [{"leaves_as": "CO(g)", "its_unpaired_electrons_in_r²SCAN+rVV10": 0, "energy_eV": {"r²SCAN+rVV10": 3.02, "RPBE": 1.76, "rev-vdW-DF2": 2.74, "HSE06": 2.88}, "methods_on_the_sign": "they agree", "bonds_cut": {"C–C": 2}, "its_ligands": "It had 1 of its 1 ligand already.", "atoms_tried": 4, "largest_move_of_the_rest_Å": 0.28}, {"leaves_as": "CO₂(g)", "its_unpaired_electrons_in_r²SCAN+rVV10": 0, "energy_eV": {"r²SCAN+rVV10": 3.66, "RPBE": 1.9, "rev-vdW-DF2": 3.31, "HSE06": 3.59}, "methods_on_the_sign": "they agree", "bonds_cut": {"C–C": 2, "C–O": 2}, "its_ligands": "It had 1 of its 2 ligands, and took 1 from other atoms.", "atoms_tried": 4, "largest_move_of_the_rest_Å": 0.36}], "from_the_starting_surface": [{"leaves_as": "C(g)", "its_unpaired_electrons_in_r²SCAN+rVV10": 2, "energy_eV": {"r²SCAN+rVV10": 9.87, "RPBE": 9.75, "rev-vdW-DF2": 10.45, "HSE06": 10.34}, "methods_on_the_sign": "they agree", "bonds_cut": {"C–C": 3}, "atoms_tried": 3, "largest_move_of_the_rest_Å": 0.55, "doubts": ["Some of these results are doubtful; see the notes after them."], "notes_on_the_results": {"doubts": ["In r²SCAN+rVV10 the program warned of: unconfirmed state.", "In RPBE the program warned of: unconfirmed state.", "In rev-vdW-DF2 the program warned of: unconfirmed state."]}}]}, "the_modified_layer": {"about": "All in r²SCAN+rVV10, as means over each group. For the surface's own atoms, two numbers are the values before and after the modification. Bonds are judged by distance. A back bond joins two of the starting surface's atoms, other than H and terminal groups, and counts as broken once it's 25% longer or another atom has gone into it. ICOHP (more negative for a stronger covalent bond, and not a bond energy) and the bond order ICOBI come from our DFT code's own, still provisional projection, and compare only between bonds of the same elements. Bader's charges are left out where their basins are in doubt. Löwdin's depend on the projection, and show only trends.", "added_atoms": [{"atoms": "8 O, bonded to 1 C", "height_over_those_Å": 1.18, "Bader_charge_e": -1.08, "Löwdin_charge_e": -0.23, "O–C": {"length_Å": 1.185, "ICOHP_eV": -22.97, "ICOBI": 1.96}}, {"atoms": "8 O, bonded to 2 C", "height_over_those_Å": 0.78, "Bader_charge_e": -0.99, "Löwdin_charge_e": -0.31, "O–C": {"length_Å": 1.445, "ICOHP_eV": -11.48, "ICOBI": 0.94}}], "lowest_and_highest_added_atom_over_the_starting_top_Å": [0.01, 2.28], "mean_distance_to_the_nearest_like_added_atom_Å": {"O": 2.8}, "the_surface's_atoms": [{"atoms": "24 C, bonded to 1 O of the added atoms", "rise_Å": 0.26, "Bader_charge_e": [-0.02, 0.7], "change_of_Löwdin_charge_e": 0.26, "size_of_the_Hirshfeld_moment_μB": [0.17, 0], "back_bonds_an_atom": {"before": 3.3, "kept": 2.0, "broken": 1.3, "new": {"C": 0.7}}, "kept_back_bonds": {"to": "C", "length_Å": [1.531, 1.556], "ICOHP_eV": [-10.91, -10.46], "ICOBI": [0.96, 0.927]}}], "broken_back_bonds_in_the_cell": 16, "the_cell's_net_and_summed_absolute_moments_μB": {"before": [0.0, 4.2]}}, "levels_eV": {"about": "The edges are the highest filled and lowest empty levels on the mesh, from the vacuum over the top face. The whole slab's are often states of its untreated back. They are a thin slab's, which may be surface states, and aren't the bulk's ionisation energy or electron affinity.", "edges": {"r²SCAN+rVV10": {"before": {"whole_slab": [-5.97, -4.09]}, "after": {"whole_slab": [-8.89, -6.04]}}, "HSE06": {"before": {"whole_slab": [-6.35, -3.8]}, "after": {"whole_slab": [-9.67, -6.34]}}}, "rise_of_the_vacuum_level_over_the_held_atoms'_potential": {"r²SCAN+rVV10": 2.98, "RPBE": 2.77, "rev-vdW-DF2": 2.78, "HSE06": 3.1}}, "other_structures": {"others_that_r²SCAN+rVV10_relaxed_to_within_0.01_to_0.2_eV_a_cell": 0}, "structure": {"about": "Relaxed in r²SCAN+rVV10, in Cartesian Å, and without its 64 deepest atoms.", "cell": [[10.062, 0.0, 0.0], [0.0, 10.062, 0.0], [0.0, 0.0, 27.0]], "added": ["O 5.03 5.10 11.31", "O 5.03 0.07 11.31", "O 0.00 0.07 11.31", "O 0.00 5.10 11.31", "O 7.55 3.85 10.39", "O 2.52 3.85 10.39", "O 7.55 8.88 10.39", "O 2.52 8.88 10.39", "O 0.00 2.52 9.99", "O 5.03 7.55 9.99", "O 5.03 2.52 9.99", "O 0.00 7.55 9.99", "O 2.52 6.33 9.04", "O 7.55 6.33 9.04", "O 2.52 1.30 9.04", "O 7.55 1.30 9.04"], "others": ["C 5.03 5.06 10.13", "C 5.03 0.02 10.13", "C 0.00 0.02 10.13", "C 0.00 5.06 10.13", "C 0.00 3.74 9.22", "C 5.03 3.74 9.22", "C 0.00 8.77 9.22", "C 5.03 8.77 9.22", "C 0.00 6.37 9.21", "C 5.03 1.33 9.21", "C 5.03 6.37 9.21", "C 0.00 1.33 9.21", "C 7.55 3.79 9.20", "C 2.52 3.79 9.20", "C 7.55 8.82 9.20", "C 2.52 8.82 9.20", "C 6.28 3.79 8.33", "C 1.25 3.79 8.33", "C 3.78 3.79 8.33", "C 6.28 8.82 8.33", "C 8.81 3.79 8.33", "C 1.25 8.82 8.33", "C 8.81 8.82 8.33", "C 3.78 8.82 8.33", "C 6.31 6.32 8.26", "C 8.78 6.32 8.26", "C 6.31 1.29 8.26", "C 1.28 6.32 8.26", "C 3.75 6.32 8.26", "C 8.78 1.29 8.26", "C 1.28 1.29 8.26", "C 3.75 1.29 8.26", "C 6.29 5.03 7.42", "C 1.26 5.03 7.42", "C 3.78 5.03 7.42", "C 8.81 5.03 7.42", "C 6.29 10.06 7.42", "C 8.81 10.06 7.42", "C 1.26 10.06 7.42", "C 3.78 10.06 7.42", "C 6.29 2.56 7.39", "C 1.26 2.56 7.39", "C 3.77 2.56 7.39", "C 6.29 7.59 7.39", "C 8.80 2.56 7.39", "C 1.26 7.59 7.39", "C 8.80 7.59 7.39", "C 3.77 7.59 7.39", "C 7.55 5.03 6.53", "C 2.52 5.03 6.53", "C 5.03 5.03 6.53", "C 7.55 10.06 6.53", "C 0.00 5.03 6.53", "C 2.52 10.06 6.53", "C 5.03 0.00 6.53", "C 0.00 0.00 6.53", "C 5.03 2.55 6.51", "C 5.03 7.58 6.51", "C 0.00 2.55 6.51", "C 0.00 7.58 6.51", "C 7.55 2.56 6.50", "C 2.52 2.56 6.50", "C 7.55 7.59 6.50", "C 2.52 7.59 6.50", "C 7.55 6.30 5.68", "C 2.52 6.30 5.68", "C 7.55 1.27 5.68", "C 2.52 1.27 5.68", "C 5.03 6.30 5.68", "C 0.00 6.30 5.68", "C 5.03 1.27 5.68", "C 0.00 1.27 5.68", "C 5.03 3.81 5.57", "C 0.00 3.81 5.57", "C 5.03 8.84 5.57", "C 0.00 8.84 5.57", "C 7.55 3.81 5.57", "C 2.52 3.81 5.57", "C 7.55 8.84 5.57", "C 2.52 8.84 5.57"]}, "run_times": ["r²SCAN+rVV10 relaxation of the starting surface in our DFT code, with other functionals' single points (144 atoms): 2,129 s on 16 vCPUs (AMD EPYC).", "r²SCAN+rVV10 relaxations of a gas in our DFT code, with other functionals' single points, 7 runs (1 to 3 atoms): 29 to 800 s each on 8 vCPUs (AMD EPYC).", "relaxations with the treatment undone, on the learned potential PET-MAD-S (1.6): 31 s on 16 vCPUs (Intel Xeon 6975P-C).", "r²SCAN+rVV10 relaxations of the surfaces that products leave behind, in our DFT code, with other functionals' single points, 2 runs (143 to 157 atoms): 2,890 to 3,868 s each on 16 vCPUs (AMD EPYC).", "HSE06 single points in our DFT code, from r²SCAN+rVV10's states, 2 runs (143 to 157 atoms): 88 to 124 s each on one H200.", "basin hopping on the learned potentials PET-MAD-XS and PET-MAD-S (1.6), 3 runs (160 atoms): 5,029 to 13,603 s each on 16 vCPUs (AMD EPYC).", "random changes to structures, with no calculation: 31 s on 4 vCPUs (AMD EPYC).", "relaxations with a learned potential, and not DFT, 2 runs (160 atoms): 2 to 14 s each on one shared H100.", "r²SCAN+rVV10 relaxations of a coverage's candidates in our DFT code, with other functionals' single points (160 atoms): 2,555 s on 16 vCPUs (AMD EPYC)."]}